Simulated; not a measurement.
{"formula": "Tl2AgICl6", "space_group": "C2/m", "property": "band gap", "method": {"name": "HSE06, without phonons or spin–orbit coupling, but for the values that name the coupling", "program": "dft", "known_error": "In our tests on 80 compounds of Cu or Ag, HSE06 missed the measured gap by 0.35 eV on average, and was usually too narrow."}, "notes": ["HSE06's band edges were sought on its k-mesh, at points where the ground state's bands lie at or near their edges, and where its own levels pointed to a narrower gap. So a place that symmetry doesn't fix is usually taken from those bands, and is only rough.", "The change that spin–orbit coupling makes to the gap is from HSE06 made self-consistent with it.", "Coordinates of k are in the reciprocal axes of the conventional cell."], "caution": "The crystal's structure or ground state is in some doubt; see the notes after the results.", "structure": {"cell": {"a": 10.543, "b": 10.493, "c": 6.876, "beta": 125.98}, "sites": [["Tl", "4g", 0, 0.2282, 0], ["Ag", "2c", 0, 0, 0.5], ["I", "2d", 0, 0.5, 0.5], ["Cl", "4h", 0, 0.2549, 0.5], ["Cl", "4i", 0.1456, 0, 0.9335], ["Cl", "4i", 0.2947, 0, 0.5832]], "relaxed_in": "r²SCAN+rVV10", "starting_structure": "a calculated one from the Alexandria database"}, "values": {"band_gap_eV": 1.62, "gap_type": "indirect", "valence_top_at": "near k = (0.08, 0, 0.23)", "conduction_bottom_at": "Γ", "least_direct_gap_eV": 1.67, "least_direct_gap_at": "near k = (0.08, 0, 0.23)", "band_gap_with_spin_orbit_eV": 1.55, "least_direct_gap_with_spin_orbit_eV": 1.59}, "ground_state": {"method": "r²SCAN+rVV10", "program": "dft", "energy_above_hull_meV_per_atom": 93, "band_gap_eV": 1.07, "band_gap_with_spin_orbit_eV": 1.01, "magnetic_order": "none"}, "notes_on_the_results": {"notes": ["The remaining notes are on the crystal's structure and ground state.", "The crystal's relaxation moved far from the starting structure.", "The crystal's relaxation began in space group Cm with 10 atoms in the primitive cell, and ended within 0.03 Å of the higher symmetry of space group C2/m."]}, "run_times": {"this_property": ["HSE06 single point with band energies, 2 runs (10 atoms): 7 s (18 k-points, bands at 1 k-point) and 55 s (60 k-points, bands at 4 k-points) on 16 vCPUs.", "HSE06+SOC single point with band energies (10 atoms, 18 k-points, bands at 1 k-point): 1.8 min on 16 vCPUs (Intel Xeon).", "Together these used 45 vCPU-minutes."]}}